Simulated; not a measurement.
{"formula": "Ir2InGa2", "space_group": "P4/mbm", "property": "optical response and colour of a metal", "method": {"name": "r²SCAN", "program": "dft", "known_error": "In our tests on 21 metals, its reflectance near 633 nm missed the measured one by 4 percentage points in the median, but by 19 to 28 in copper, TiN and AuAl₂, and in an earlier test by 38 in VN."}, "notes": ["The spectrum is that of independent particles, without local fields or spin–orbit coupling. The free electrons' damping isn't calculated, but taken as 0.1 eV. The transitions between bands are smeared by 0.1 eV, and their lifetimes, which would smooth peaks and dips, are left out.", "A reflectance is a flat surface's at normal incidence, and the colour is that of its mirror reflection in daylight. They and ε are means over polarisations. The film is free-standing and has that mean ε, and the sunlight is AM1.5G. The sphere is far smaller than the wavelength, and a value for a range is a mean over photon energy. The dip is the lowest clear local minimum from 390 to 750 nm, and its place is only rough.", "The lowest plasmon is taken as the first energy at which ε₁ rises through zero with an ε₂ under 2, or under 5 if that zero is sharp. The strongest peak of energy loss can lie far higher. Over 8 eV ε₁ often grazes zero, so the plasmon can be many eV wide, and another zero could have counted. Its energy hasn't been tested against measurement."], "structure": {"cell": {"a": 7.343, "c": 2.954}, "sites": [["Ir", "4g", 0.1522, 0.6522, 0], ["In", "2a", 0, 0, 0], ["Ga", "4h", 0.3567, 0.8567, 0.5]], "relaxed_in": "r²SCAN", "starting_structure": "a calculated one from the Alexandria database"}, "values": {"unscreened_plasma_energy_of_free_electrons_eV": 5.06, "least_unscreened_plasma_energy_over_polarisations_eV": 3.9, "polarisation_of_plasmon_and_onset": "across c", "lowest_plasmon_eV": 15.93, "interband_onset_eV": null, "reflectance_percent": {"450 nm": 56, "550 nm": 54, "633 nm": 53, "650 nm": 53}, "permittivity_at_633_nm": {"ε1": 1.3, "ε2": 15}, "dip_in_reflectance": {"wavelength_nm": 630, "reflectance_percent": 53}, "interband_ε2": {"0.5 eV": 90, "0.75 eV": 51, "1 eV": 38, "1.25 eV": 24, "1.5 eV": 16, "2 eV": 15, "3 eV": 9.4, "5 eV": 11}, "colour_CIELAB": {"L*": 79, "a*": -2, "b*": -1, "C*": 2}, "sunlight_absorbed_by_an_opaque_piece_percent": 40, "daylight_through_a_10_nm_film_percent": 26, "width_of_hyperbolic_range_eV": 0.0, "absorption_of_a_small_sphere_in_water_um2_per_um3": {"400 to 700 nm": 15, "700 to 1350 nm": 4.8}, "mean_interband_ε2_from_800_to_2500_nm": 40}, "ground_state": {"method": "r²SCAN", "program": "dft", "energy_above_hull_meV_per_atom": 99, "magnetic_order": "none"}, "notes_on_the_results": {"notes": ["The free electrons' plasma energy is 5.06 eV (5.6 across c and 3.9 along c). The plasmon is given for light polarised across c, where the crystal conducts best. That polarisation's ε₁ first rises through zero at 3.58 eV, but with an ε₂ of 7.1 that is too damped to count as a plasmon. The lowest zero that is sharp, or has little loss, is the plasmon at 15.93 eV.", "Up to 8 eV, the mean ε₂ of the transitions between bands has local peaks of 89 at 0.4 eV, 20 at 2.4 eV and 14 at 5.4 eV. For light polarised across c, the ε₂ of the transitions between bands is already over 1 at 0.3 eV, the lowest energy that is looked at, so no onset is given. A clear window, in which it stays under 1 just above the plasmon, is looked for only where the plasmon lies under 5 eV.", "At 633 nm, by axis, ε is −5.9 + 19i across c and 16 + 8.1i along c. Depending on the polarisation, it reflects 60% across c and 39% along c, a contrast of 21 points.", "Between 0.5 and 5 eV, a small sphere of it in water absorbs with its most prominent peak at 3.37 eV, where its cross-section for each volume is 36 μm² per μm³ and ε is −1.8 + 7.2i for the polarisation that absorbs most. The sphere's plasmon needs ε₁ near −3.5 and a small ε₂.", "From 1.01 eV to 3.57 eV, ε₁ is negative for one polarisation and positive for another. But to count as hyperbolic it has to be larger in size than ε₂ in both, and no such range is 0.05 eV wide. Within that stretch it comes nearest at 1.40 eV, where ε is −25 + 25i across c and 8.6 + 6.8i along c."]}, "run_times": {"this_property": ["r²SCAN single point with independent-particle optics (10 atoms, 400 k-points, 200-point k-mesh for the optics, 145 bands, k·p interpolation between the k-points): 3.0 min on 4 vCPUs (Intel Xeon)."]}}